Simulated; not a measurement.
{"formula": "K2SbCl3F2", "space_group": "P2_12_12_1", "property": "electric field gradients and quadrupole couplings", "method": {"name": "r²SCAN", "program": "dft", "known_error": "In our tests on 74 crystals, 83 quadrupole couplings of various elements lay typically 10% from the measured ones, and within 25% four times in five, though small ones can be far off."}, "notes": ["The gradients are for atoms at rest. Vzz is the tensor's principal value of largest size. A coupling is the size of eQVzz/h, for the isotope's tabulated quadrupole moment Q (Stone, IAEA, INDC(NDS)-0833, 2021). A site's number counts its element's sites in the structure's order.", "Spin–orbit coupling is left out, which can move the gradients at and beside Sb. In our tests it moved some heavy elements' by next to nothing, and Bi's in Bi₂Se₃ by over half.", "The remaining notes are on the crystal's structure and ground state.", "The gap of a halide in r²SCAN is typically 25 to 35% too narrow, by our tests.", "With spin–orbit coupling a gap in r²SCAN is usually too narrow, so it needn't be nearer the real one than the gap without."], "caution": "The crystal's structure or ground state is in some doubt; see the notes after the results.", "values": {"sites": {"K1": {"Vzz_1e21_V_per_m2": 0.97, "asymmetry": 0.61, "isotope": "39K", "quadrupole_coupling_size_MHz": 1.41, "highest_NQR_line_MHz": 0.748}, "K2": {"Vzz_1e21_V_per_m2": 1.35, "asymmetry": 0.32, "isotope": "39K", "quadrupole_coupling_size_MHz": 1.97, "highest_NQR_line_MHz": 1.0}, "Sb": {"Vzz_1e21_V_per_m2": -22.6, "asymmetry": 0.17, "isotope": "121Sb", "quadrupole_coupling_size_MHz": 296, "highest_NQR_line_MHz": 88.4}, "Cl1": {"Vzz_1e21_V_per_m2": 9.22, "asymmetry": 0.26, "Vzz_axis": "towards a neighbouring Sb", "isotope": "35Cl", "quadrupole_coupling_size_MHz": 18.2, "highest_NQR_line_MHz": 9.21}, "Cl2": {"Vzz_1e21_V_per_m2": 11.0, "asymmetry": 0.06, "Vzz_axis": "towards a neighbouring Sb", "isotope": "35Cl", "quadrupole_coupling_size_MHz": 21.8, "highest_NQR_line_MHz": 10.9}, "Cl3": {"Vzz_1e21_V_per_m2": 5.52, "asymmetry": 0.51, "Vzz_axis": "towards a neighbouring Sb", "isotope": "35Cl", "quadrupole_coupling_size_MHz": 10.9, "highest_NQR_line_MHz": 5.69}, "F1": {"Vzz_1e21_V_per_m2": 10.3, "asymmetry": 0.06}, "F2": {"Vzz_1e21_V_per_m2": 12.9, "asymmetry": 0.07}}}, "structure": {"cell": {"a": 7.724, "b": 8.11, "c": 12.778}, "sites": [["K", "4a", 0.0129, 0.1485, 0.3484], ["K", "4a", 0.0435, 0.0293, 0.7082], ["Sb", "4a", 0.1137, 0.1158, 0.0247], ["Cl", "4a", 0.0791, 0.8318, 0.9227], ["Cl", "4a", 0.2342, 0.3325, 0.1546], ["Cl", "4a", 0.2482, 0.2839, 0.8474], ["F", "4a", 0.1103, 0.9714, 0.1531], ["F", "4a", 0.1424, 0.9543, 0.5183]], "relaxed_in": "r²SCAN", "starting_structure": "a measured one from the Crystallography Open Database"}, "ground_state": {"method": "r²SCAN", "program": "dft", "energy_above_hull_meV_per_atom": 0, "magnetic_order": "none"}, "notes_on_the_results": {"notes": ["By Löwdin's projections, Cl1's p orbital along the axis of Vzz holds 1.74 electrons, and the two across it 1.94 each on average; Cl2's p orbital along the axis of Vzz holds 1.70 electrons, and the two across it 1.94 each on average; Cl3's p orbital along the axis of Vzz holds 1.81 electrons, and the two across it 1.93 each on average. These counts move charge from anions to cations, so they compare only between sites with like neighbours, and to about 0.03 electron. In our tests such counts followed large changes of a gradient, but not always those of about 10%.", "The remaining notes are on the crystal's structure and ground state.", "The ground state's band edges weren't searched for again with spin–orbit coupling, so its gap with that may be too wide."]}, "run_times": {"this_property": ["r²SCAN single point with electric field gradients (32 atoms, 75 k-points): 23 s on 16 vCPUs (AMD EPYC).", "r²SCAN single point (32 atoms, 75 k-points): 45 s on 16 vCPUs (AMD EPYC).", "Together these used 18 vCPU-minutes."]}}